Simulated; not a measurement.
{"formula": "MnSnRuO6", "space_group": "P4_2nm", "property": "electric field gradients and quadrupole couplings", "method": {"name": "r²SCAN+U (U = 1.7 eV on Mn)", "program": "dft", "known_error": "In our tests on 74 crystals, none a known magnet or with a U, 83 quadrupole couplings lay typically 10% from the measured ones, but small ones can be far off, and in four salts with nearly degenerate d orbitals Fe's Mössbauer splittings were mostly 1.6 to 3 times too large."}, "notes": ["The gradients are for atoms at rest. Vzz is the tensor's principal value of largest size. A coupling is the size of eQVzz/h, for the isotope's tabulated quadrupole moment Q (Stone, IAEA, INDC(NDS)-0833, 2021). A site's number counts its element's sites in the structure's order.", "Spin–orbit coupling is left out, which can move the gradients at and beside Sn. In our tests it moved some heavy elements' by next to nothing, and Bi's in Bi₂Se₃ by over half.", "The gradients are those of the magnetic state, whose order, uneven filling of the orbitals or slight distortion can give a site a gradient or an asymmetry that the structure's symmetry forbids. Where it makes a site's atoms differ, the largest is given. An NQR line leaves out the hyperfine field of that order, which would split it.", "The remaining notes are on the crystal's structure and ground state.", "The magnetic orders were compared without spin–orbit coupling, which is strong on Ru, and can change which is lowest.", "r²SCAN+U can choose the wrong magnetic order, or give one to a crystal that really has none."], "caution": "Some of these results are doubtful; see the notes after them.", "structure": {"cell": {"a": 4.574, "c": 9.219}, "sites": [["Mn", "2a", 0, 0, 0], ["Sn", "2a", 0, 0, 0.3329], ["Ru", "2a", 0, 0, 0.6663], ["O", "4c", 0.1839, 0.1839, 0.8387], ["O", "4c", 0.2007, 0.2007, 0.5031], ["O", "4c", 0.1961, 0.1961, 0.1583]], "relaxed_in": "r²SCAN+U (U = 1.7 eV on Mn)", "starting_structure": "a calculated one from the Alexandria database"}, "values": {"sites": {"Mn": {"Vzz_1e21_V_per_m2": -2.98, "asymmetry": 0.79, "Vzz_axis": "at right angles to c (towards a neighbouring O)", "isotope": "55Mn", "quadrupole_coupling_size_MHz": 23.7, "highest_NQR_line_MHz": 6.5}, "Sn": {"Vzz_1e21_V_per_m2": -5.23, "asymmetry": 0.96}, "Ru": {"Vzz_1e21_V_per_m2": 15.2, "asymmetry": 0.0, "isotope": "101Ru", "quadrupole_coupling_size_MHz": 170, "highest_NQR_line_MHz": 50.9}, "O1": {"Vzz_1e21_V_per_m2": -8.89, "asymmetry": 0.18, "isotope": "17O", "quadrupole_coupling_size_MHz": 5.5, "highest_NQR_line_MHz": 1.64}, "O2": {"Vzz_1e21_V_per_m2": -9.89, "asymmetry": 0.39, "isotope": "17O", "quadrupole_coupling_size_MHz": 6.12, "highest_NQR_line_MHz": 1.78}, "O3": {"Vzz_1e21_V_per_m2": -9.94, "asymmetry": 0.32, "isotope": "17O", "quadrupole_coupling_size_MHz": 6.16, "highest_NQR_line_MHz": 1.81}}}, "ground_state": {"method": "r²SCAN+U", "program": "dft", "energy_above_hull_meV_per_atom": 46, "magnetic_order": "ferrimagnetic"}, "notes_on_the_results": {"notes": ["By Löwdin's projections, Mn's d orbitals hold 4.93 electrons, and dxy + dx²−y² − (dxz + dyz)/2 − dz² is −0.13, with z along the axis of Vzz. These counts move charge from anions to cations, so they compare only between sites with like neighbours, and to about 0.03 electron. A positive imbalance makes Vzz more positive, but uneven p orbitals, which aren't counted, often outweigh it.", "Where the asymmetry is near 1, Vzz's sign and axis say little.", "The remaining notes are on the crystal's structure and ground state.", "The electrons with a U may settle in several states, and this is the lowest that a search found in this cell.", "The crystal has moments on Ru, which has no U, and in our tests on such compounds so narrow a gap in r²SCAN+U was typically a seventh of HSE06's."]}, "run_times": {"this_property": ["r²SCAN+U single point with electric field gradients (18 atoms, 192 k-points, spin-polarised): 92 s on 4 vCPUs (AMD EPYC).", "r²SCAN+U single point (18 atoms, 192 k-points, spin-polarised): 99 s on 4 vCPUs (AMD EPYC).", "Together these used 13 vCPU-minutes."]}}